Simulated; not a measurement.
{"formula": "Ni9GeAs2", "space_group": "P4/mmm", "property": "orbital make-up of the electronic states", "method": {"name": "r²SCAN, with Löwdin's projections of the states", "program": "our DFT code", "known_error": "In our tests on 61 crystals, our DFT code and VASP agreed within 0.05 eV on a centre and 1 point on a share nine times in ten, but another choice of orbitals often changes a share by 10 to 60% of itself, and typically moves a centre by 0.1 eV, or by 0.3 for an early metal's d and 0.7 for a metal's p."}, "notes": ["Our DFT code projects the states on free atoms' orbitals, made orthogonal by Löwdin's method, and our own script averages over energy, so counts and shares are approximate.", "A shell's centre is the mean energy of the middle 80% of its filled states, over all its element's atoms, and its marks are the means around their 10% and 90% points. Its count includes its share of the bonds, so a formally empty shell has one too.", "Energies are from the Fermi level, and states are counted down to −12 eV, or −17 for Ge 4s, Ge 4p, As 4s and As 4p. A shell may have gaps between its marks, so its centre is a mean and needn't be a level. Weight in a distant band can pull a mark far out, and the centre too.", "Densities of states are of both spins, and are converged to about 5%, except beside narrow peaks and in dips. Those at the Fermi level are averaged over about 0.1 eV, so beside a steep edge they take in its tail.", "The rest of the states lies in shells that aren't named, such as most elements' outer s, or in no orbital, as between the atoms. Most metals' empty p shells aren't projected on, so their neighbours' counts and shares take in part of that weight."], "values": {"filled_shells": {"Ni 3d": {"electrons_per_atom": 8.9, "centre_eV": -2.18, "lower_mark_eV": -4.2, "upper_mark_eV": -0.8}, "Ge 4s": {"electrons_per_atom": 1.5, "centre_eV": -10.13, "lower_mark_eV": -11.9, "upper_mark_eV": -4.1}, "Ge 4p": {"electrons_per_atom": 3.0, "centre_eV": -5.17, "lower_mark_eV": -7.6, "upper_mark_eV": -2.7}, "As 4s": {"electrons_per_atom": 1.7, "centre_eV": -12.87, "lower_mark_eV": -14.3, "upper_mark_eV": -5.5}, "As 4p": {"electrons_per_atom": 3.7, "centre_eV": -5.98, "lower_mark_eV": -8.0, "upper_mark_eV": -3.1}}, "states_at_the_fermi_level_per_eV_per_atom": 0.7, "mean_states_per_eV_per_atom_in_ranges_from_the_fermi_level": {"−1.5 to 0 eV": 1.63, "−0.3 to 0 eV": 0.58, "0 to 0.3 eV": 0.96, "0 to 1.5 eV": 0.52}, "shares_at_the_fermi_level_percent": {"Ni 3d": 80, "As 4p": 13, "Ge 4p": 3, "As 4s": 1, "the rest": 3}, "states_at_the_fermi_level_per_eV_per_atom_of_its_element": {"Ni 3d": 0.75, "Ge 4s": 0.025, "Ge 4p": 0.23, "As 4s": 0.041, "As 4p": 0.54}}, "structure": {"cell": {"a": 3.545, "c": 10.635}, "sites": [["Ni", "1a", 0, 0, 0], ["Ni", "2e", 0, 0.5, 0.5], ["Ni", "2g", 0, 0, 0.3341], ["Ni", "4i", 0, 0.5, 0.1662], ["Ge", "1c", 0.5, 0.5, 0], ["As", "2h", 0.5, 0.5, 0.3316]], "relaxed_in": "r²SCAN", "starting_structure": "a calculated one from the Alexandria database"}, "ground_state": {"method": "r²SCAN", "program": "our DFT code", "energy_above_hull_meV_per_atom": 49, "magnetic_order": "none"}, "notes_on_the_results": {"notes": ["Within 1.5 eV of the Fermi level the density of states, per eV and atom and averaged over about 0.1 eV, is highest (3.88) at −1.40 eV. It stays above half of that from −1.78 to −0.98 eV, which reaches beyond those 1.5 eV. Within 1.5 eV of the Fermi level it is lowest (0.29) at the upper end of that range."]}, "run_times": {"this_property": ["Our DFT code, r²SCAN single point with density of states (12 atoms, 400 k-points, 2,527-point k-mesh for the density of states): 39 s on 16 vCPUs (Intel Xeon)."]}}